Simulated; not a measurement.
{"formula": "Pd2Cu3Ag2", "space_group": "C2/m", "property": "relaxed structure and formation energy", "method": {"name": "r²SCAN", "program": "dft", "known_error": "On alloys and other crystals with few anions or none in our tests, it missed measured formation enthalpies by 0.05 eV per atom and volumes by 1.5% on average. Its competing phases and elements may have used any of our builds. Put on one zero, their energies agreed within 0.13 meV per atom in nine of ten, but about one magnetic run in fifty ended in another state."}, "notes": ["A learned potential took the relaxation's first steps, and DFT finished it. No distortion of lower symmetry was looked for, except any that an order of spins or orbitals brings, so the crystal may be unstable against one.", "The hull is built from a list of measured and predicted phases of these elements, in the same method. Most of those were relaxed by a learned potential and then loosely by DFT, which in a few left the potential's cell as it was.", "In our tests the cohesive energies of 22 transition metals missed by 0.4 eV per atom on average, and a compound carries its elements' errors in proportion.", "The states at the Fermi level are averaged over about 0.1 eV.", "A label such as Cu1 counts that element's sites, in the structure's order.", "The formation energy is relative to fcc Pd (ferromagnetic in r²SCAN, unlike the real metal; the moments lower that metal by about 10 meV per Pd atom), fcc Cu and fcc Ag.", "Our list of phases has no other structure of this formula, so none was compared."], "values": {"formation_energy_eV_per_atom": -0.043, "energy_above_hull_meV_per_atom": 53, "cohesive_energy_eV_per_atom": 3.7, "band_gap_eV": 0.0, "states_at_fermi_level_per_eV_per_atom": 0.28, "unenhanced_sommerfeld_coefficient_mJ_per_K2_per_mol_of_atoms": 0.66, "density_g_per_cm3": 10.39, "volume_Å3_per_atom": 14.14, "magnetic_order": "none", "dimensions_of_bonding": 3, "is_polar": false, "nearest_neighbours_Å": {"Cu–Cu": 2.56, "Pd–Cu": 2.56, "Cu–Ag": 2.67}, "neighbours": {"Pd": "6 Cu at 2.56 to 2.71 Å, 5 Ag (3 at 2.77 and 2 at 2.86 Å) and 1 Pd at 2.97 Å", "Cu1": "6 Cu (2 at 2.57 and 4 at 2.81 Å), 4 Pd at 2.57 Å and 2 Ag at 2.67 Å [cuboctahedron]", "Cu2": "5 Cu (2 at 2.56, 1 at 2.57 and 2 at 2.81 Å), 4 Pd (1 at 2.56, 1 at 2.69 and 2 at 2.71 Å) and 3 Ag (2 at 2.73 and 1 at 2.77 Å) [cuboctahedron]", "Ag": "4 Cu (1 at 2.67, 2 at 2.73 and 1 at 2.77 Å), 3 Ag (2 at 2.76 and 1 at 2.77 Å) and 5 Pd (3 at 2.77 and 2 at 2.86 Å) [cuboctahedron]"}, "lowest_mixture_of_other_formulas": [{"formula": "PdCu3", "space_group": "P4/mmm", "share_of_atoms": 0.419, "formation_energy_eV_per_atom": -0.102, "structure_is_from": "the Materials Project"}, {"formula": "PdAg3", "space_group": "P4/mmm", "share_of_atoms": 0.381, "formation_energy_eV_per_atom": -0.075, "structure_is_by_analogy": true}, {"formula": "Pd3Cu4", "space_group": "R-3", "share_of_atoms": 0.2, "formation_energy_eV_per_atom": -0.121, "structure_is_from": "Alexandria"}], "energy_above_that_mixture_meV_per_atom": 53}, "structure": {"cell": {"a": 8.63, "b": 3.899, "c": 5.915, "beta": 95.86}, "sites": [["Pd", "4i", 0.4348, 0, 0.2577], ["Cu", "2a", 0, 0, 0], ["Cu", "4i", 0.2747, 0, 0.8683], ["Ag", "4i", 0.1454, 0, 0.4206]], "relaxed_in": "r²SCAN", "before_relaxation": {"source": "a calculated one from the Alexandria database", "space_group": "C2/m", "cell": {"a": 8.763, "b": 3.945, "c": 5.993, "beta": 95.95}, "sites": [["Pd", "4i", 0.4345, 0, 0.2586], ["Cu", "2a", 0, 0, 0], ["Cu", "4i", 0.2751, 0, 0.8681], ["Ag", "4i", 0.1452, 0, 0.4206]]}}, "notes_on_the_results": {"notes": ["No lower state came from starting with parallel spins."]}, "run_times": {"relaxation_and_ground_state": ["The learned potential PET-MAD, first guess at the structure, which DFT may not use (7 atoms): 12 s on 4 vCPUs (AMD EPYC).", "r²SCAN single point, 4 runs (7 atoms): from 11 s (96 k-points, spin-polarised) to 24 s (360 k-points, spin-polarised, light settings) on 4 vCPUs (AMD EPYC), summing to 65 s.", "r²SCAN single point (7 atoms, 972 k-points): 11 s on 16 vCPUs (AMD EPYC).", "r²SCAN relaxation, 2 runs (7 atoms): 11 s (400 k-points, 7 steps) and 18 s (972 k-points, 5 steps) on 16 vCPUs (AMD EPYC).", "r²SCAN single point with band energies (7 atoms, 480 k-points, bands at 596 k-points): 15 s on 16 vCPUs (AMD EPYC).", "Together these used 20 vCPU-minutes."]}}